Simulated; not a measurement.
{"formula": "Cs2PuI6", "space_group": "Fm-3m", "property": "magnetic ground state among collinear orders", "method": {"name": "r²SCAN+U (U = 1 eV on Pu)", "program": "dft", "known_error": "Our tests don't give its error for the magnetic order of a compound of Np or Pu, and it can choose the wrong order, or give one to a crystal that really has none."}, "notes": ["The moments are spins alone, and a site's is that within a sphere whose radius is about 0.4 of its atom's shortest bond.", "The values with spin–orbit coupling rest on a further run, with no atom moved and the spins started along c. All the others leave it out. A small change in an actinide's spin doesn't show that the coupling matters little.", "The moments on plutonium are the spins alone, without the orbital moment, which opposes the spin and is usually as large or larger. The real moments on plutonium, and their order, may be quite different, or they may vanish."], "caution": "Some of these results are doubtful; see the notes after them.", "structure": {"cell": {"a": 12.019}, "sites": [["Cs", "8c", 0.25, 0.25, 0.25], ["Pu", "4a", 0, 0, 0], ["I", "24e", 0.2496, 0, 0]], "relaxed_in": "r²SCAN+U (U = 1 eV on Pu)", "starting_structure": "a calculated one from the Alexandria database"}, "values": {"magnetic_order": "antiferromagnetic", "kind_of_order_is_decided_in_this_method": true, "net_moment_μB_per_formula_unit": 0.0, "site_moments_μB": {"Pu": [4.34, -4.34], "I": [0.06, -0.06]}, "with_spin_orbit": {"sizes_of_spin_moments_μB": {"Pu": 4.12}}, "without_it_on_the_same_k_points": {"sizes_of_spin_moments_μB": {"Pu": 4.34}}, "list_of_orders": [{"order": "the ground state's order (spins opposed in 2/3 of the Pu–Pu pairs at 8.44 Å and 1/3 at 8.56 Å)", "energy_meV_per_magnetic_atom": -4.8}, {"order": "spins opposed in 2/3 of the Pu–Pu pairs at 8.44 Å and 2/3 at 8.56 Å", "energy_meV_per_magnetic_atom": -4.4}, {"order": "parallel spins", "energy_meV_per_magnetic_atom": 0}, {"order": "spins opposed in none of the Pu–Pu pairs at 8.44 Å and all at 8.56 Å", "energy_meV_per_magnetic_atom": 1.2}]}, "ground_state": {"method": "r²SCAN+U", "program": "dft", "energy_above_hull_meV_per_atom": 11}, "notes_on_the_results": {"notes": ["By their coarse meshes of k-points, the list's energies can be several meV off.", "Spins are opposed in half of the Pu–Pu pairs at 8.50 Å and in all at 12.02 Å. The spins form alternating (111) layers, 6.9 Å apart. With its spins parallel, the net moment is 4.00 μB per formula unit, which counts the spin outside the spheres too.", "This is the lowest state found from four collinear starts. The list's distances and energies, per Pu, are from rougher runs with fewer k-points, on the structure relaxed from parallel spins. With the full k-points, and relaxed only where that promised a gain, this state lies 4.8 meV per Pu below parallel spins. Relaxing this order promised next to no gain, so its structure is the one to which the parallel start relaxed.", "An order of the f orbitals strains the crystal by up to 1.5% and shifts atoms by up to 0.02 Å, which is averaged out in the structure that is given.", "The electrons with a U may settle in several states, and this is the lowest that a search found in this cell. The orbitals with a U have less symmetry than the starting structure, and the atoms were free to follow. An order of f orbitals can distort a crystal far more here than it really does. A run that starts from free atoms' orbitals, with high parallel spins, ends instead in another insulating state. That lies 23 meV per atom above the lowest state that a search of the orbitals finds, with both on a starting guess that a learned potential had relaxed and DFT hadn't.", "The ground state's band edges weren't searched for again with spin–orbit coupling, so its gap with that may be too wide."]}}